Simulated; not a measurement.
{"formula": "Ca3TaO6", "space_group": "R-3", "property": "band gap", "method": {"name": "HSE06, without phonons or spin–orbit coupling", "program": "The DFT code, with its own PAW data", "known_error": "We have no test on such magnets, and in our tests on 44 magnetic insulators of 3d metals HSE06 missed the measured gap by 0.7 eV on average."}, "notes": ["HSE06 with spin–orbit coupling isn't set up here for magnets.", "Spin–orbit coupling, which is left out, may change this gap.", "The remaining notes are on the crystal's structure and ground state.", "Without a U, r²SCAN can turn an insulating oxide or halide with moments into a metal.", "r²SCAN can give a metal moments that are too large, or that the real one lacks, and can choose the wrong order."], "caution": "The crystal's structure or ground state is in some doubt; see the notes after the results.", "structure": {"cell": {"a": 9.479, "c": 11.057}, "sites": [["Ca", "18f", 0.0396, 0.2688, 0.206], ["Ta", "3a", 0, 0, 0], ["Ta", "3b", 0, 0, 0.5], ["O", "18f", 0.0259, 0.179, 0.892], ["O", "18f", 0.0284, 0.1905, 0.4038]], "relaxed_in": "r²SCAN", "starting_structure": "a calculated one from the Alexandria database"}, "values": {"band_gap_eV": 0.15, "gap_type": null, "least_direct_gap_eV": null, "band_gap_with_spin_orbit_eV": null, "sizes_of_the_largest_moments_within_atomic_spheres_μB": {"O": 0.23}}, "ground_state": {"method": "r²SCAN", "program": "dft", "energy_above_hull_meV_per_atom": 93, "band_gap_eV": 0.0, "band_gap_with_spin_orbit_eV": 0.0, "magnetic_order": "ferromagnetic", "kind_of_order_is_decided_in_this_method": false}, "notes_on_the_results": {"notes": ["By itself the majority spin has a gap of 6.50 eV, and the minority spin one of 0.15.", "The band edges were sought over the whole zone, but the least direct gap wasn't.", "HSE06's state is the lowest that the DFT code found in a search among other orbitals, spin states and valences, in the ground state's cell and magnetic order.", "It lies 5.5 meV per atom below the state that HSE06 reaches without a search, which has no gap.", "Its electrons have less symmetry than the structure, which wasn't relaxed in that state.", "A distortion would probably widen the gap.", "The search can miss a lower state, and doesn't try orders of the charges or orbitals that need a larger cell.", "The gap is from a k-mesh of 54 points, and changes by under 1% on one of 128.", "The remaining notes are on the crystal's structure and ground state.", "The magnetic order is undecided, since the lowest states are too close to rank with confidence."]}, "run_times": {"this_property": ["HSE06 single point (20 atoms, 54 k-points, spin-polarised): 1.8 min on 16 vCPUs (Intel Xeon).", "HSE06 search for a lower state of the electrons (20 atoms, 54 k-points, spin-polarised): 28 min on 16 vCPUs (Intel Xeon).", "HSE06 single point with a search for the band edges (20 atoms, 54 k-points, spin-polarised): 1.9 min on 16 vCPUs (Intel Xeon).", "HSE06 single point with a search for the band edges, on a denser k-mesh (20 atoms, 128 k-points, spin-polarised): 4.1 min on 16 vCPUs (Intel Xeon).", "Together these used 9.7 vCPU-hours."]}}